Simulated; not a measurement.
{"property": "core-level binding energies and their shifts (XPS)", "surface": "bare Si(100), with buckled dimers (p(2×2))", "species": "What this step leaves on the surface.", "step": "Dissociative adsorption, on bare Si(100), with buckled dimers (p(2×2)): SiMe₃Cl dissociates at its bond to Cl", "equation": "SiMe₃Cl → SiMe₃* + Cl*", "notation": "A star marks what is bound to the surface. Me is methyl.", "molecules": ["SiMe₃Cl, chlorotrimethylsilane"], "structure_from": "r²SCAN+rVV10 in our DFT code relaxed it, after a search with a learned potential. In that functional the step's energy is -2.34 eV, where a negative one is downhill. That doesn't show that the step occurs, and the product may have lower forms.", "series": ["Core levels after a step on several surfaces: SiMe₃Cl dissociates at its bond to Cl, changing the surface", "Core levels after a step on bare Si(100), with buckled dimers (p(2×2)): SiMe₃L dissociates at its bond to L, changing the ligand L", "Core levels after a step on bare Si(100), with buckled dimers (p(2×2)): a precursor of Si dissociates at its bond to Cl, changing the rest of the precursor"], "slab": "The slab was cut from the bulk crystal, with 7 atomic layers and an H-capped back. The lowest 2 layers and their H are held. Here its cell has 57 Si, 25 H, 3 C and Cl in all, on 1.18 nm², which makes 0.85 of the added species per nm². The p(2×2) buckling stands in for the real face's closely related c(4×2).", "definition": "A binding energy is the energy that takes one electron out of that atom's core shell, with the other electrons relaxed and the nuclei held, as in the main line of an X-ray photoelectron spectrum (XPS). It counts from the clean face's vacuum level, with the substrate's own lines held where they are on the clean face, as spectra are aligned in practice. A measured spectrum counts from the sample's Fermi level, and so lies several eV lower, so it's the distances between the lines here, the substrate's included, that compare with one. A shift is this line less the other, so that a positive one is a higher binding energy. Its initial-state part is the change in the depth of the shell's Kohn–Sham level without a hole, and its final-state part is the rest, which is negative where the hole is better screened. Satellites, multiplets and vibrations are left out.", "method": "Plane-wave PAW DFT in VASP 6.6.1, in r²SCAN, HSE06 and PBEsol, all on that one structure, with a cutoff of 450 eV, real-space projectors, Gaussian smearing of 0.05 eV, a shifted 2×2 mesh, and the Coulomb kernel cut off across the vacuum. The PAW files are Si_GW, H, C and Cl_GW. Each energy is the difference of two self-consistent total energies, with and without the hole (ΔSCF). The hole is spherical and has no spin, and the rest of the core is frozen. The runs have no spin. The electron leaves the slab. Our own classical correction turns the thin slab, with a hole in every cell, into a thick solid with one hole. It treats the hole as a charge in a layered dielectric (after Komsa and Pasquarello, Phys. Rev. Lett. 110, 095505, 2013), whose permittivity is the slab's own answer to a field in r²SCAN. With a hole the bands' fillings are held, with few or no empty bands, so VASP's warnings of too few bands and of their order are expected. The energy is minimised until a step gains under 3 meV, or for at most 16 steps (twice, if those still gain over 30), in PBEsol from the ground state's orbitals, and then in each other functional from the last one's. That aims at the state which grows out of the ground state, though where the hole pulls an empty level down, electrons can drift into it. HSE06 took one point of that mesh, plus r²SCAN's change from there to the whole mesh. Charges are Bader's, from critic2, and count the hole's own. They're only a rough guide to a shift, since a hole makes its atom's basin swell, and the border between two atoms of one element moves easily. So a species' gain of Bader electrons overstates what the hole draws from the slab, most of all where its atom is bonded to the surface. A bond here is a distance within about 0.4 Å of the sum of two covalent radii. For H that is 0.3 Å, so a line's fragment may be named without an H that bridges to the surface.", "scale": "The calculation gives only differences, so each functional is made to match one measured line of each element, which no shift depends on: Si 2p3/2 at 107.1 eV in SiH4 gas (our estimate from the 107.3 eV that Ozaki et al., 2016 give for Si 2p, which we take for the doublet's centre); Cl 2p3/2 at 207.39 eV in HCl gas (as given by Beach, 1985); C 1s at 290.84 eV in CH4 gas (as given by Wang and Chong, 2025).", "known_errors": "Our lab check was on bare and ended faces of Si, Ge, diamond and SiC, small organic molecules on Si and Ge, and bare III–V faces. r²SCAN missed 31 measured shifts between two lines of one element in one sample by 0.12 eV on average, or 25% of their mean size (HSE06 by 0.12 eV and PBEsol by 0.14 eV), and by 0.6 at most, and had the right sign in 24 of the 25 of 0.2 eV or more. It missed 6 distances between lines of unlike elements by 0.17 eV on average, or 0.06% (HSE06 by 0.16 eV and PBEsol by 0.24 eV), and by 0.3 at most. In a change of those from one species or surface to another it missed by 0.23 eV, or 25% of the changes' mean size. That met our own marks. It had no case like this one, with such a species on this sort of substrate, so these values' errors may be larger. On the molecules by which we chose the PAW files, r²SCAN's shifts differed on average from those of all-electron PySCF, whose whole core relaxes, by 0.18 eV for Si (7%; 6 molecules; 0.11 eV in the final-state part alone), 0.09 eV for Cl (3%; 7 molecules; 0.03 eV in the final-state part alone) and 0.05 eV for C (1%; 10 molecules; 0.03 eV in the final-state part alone). In tests on a few insulators and semiconductors, a line moved by 0.03 eV on average and 0.16 at most with the holes twice as far apart, at the same coverage (21 holes, in PBEsol); by 0.03 eV on average and 0.10 at most with a thicker slab (9 holes, in PBEsol); by 0.01 eV on average and 0.08 at most with a finer k-mesh (15 holes, in PBEsol); by 0.03 eV on average and 0.13 at most with a cutoff of 600 eV and exact projectors (9 holes, in r²SCAN). No shift of a surface species from a free molecule was checked against measurements, and such a one also has the error of the face's vacuum level. The lines are for this coverage, and include the field of the species in the other cells. In three PBEsol tests outside metals, a quarter of the coverage moved a line by 0.14 to 0.37 eV, or 14 to 27% of the species' change to the vacuum level. A line also depends on its structure: bonds 0.02 Å shorter moved one molecule's Hf 4f by 0.22 eV.", "substrate": {"about": "Its own lines are of a hole on one atom near the clean slab's middle, which is only 4 Å under its outermost atoms, moved by their initial-state shifts to the mean of that element's atoms there.", "binding_energy_eV": {"Si 2p3/2": {"r²SCAN": 104.24, "HSE06": 104.29, "PBEsol": 104.34}}, "standard_deviation_of_those_atoms'_levels_in_r²SCAN_eV": {"Si": 0.17}, "electronic_permittivity_in_the_slab's_middle_in_r²SCAN": 12.4, "change_of_the_vacuum_level_from_the_clean_face's_in_r²SCAN_eV": -0.36}, "lines": [{"line": "Si 2p3/2", "atom": "Si1", "which_is": "Si in C3H9Si, bonded to 3 C, and to Si of the surface", "atoms_like_it_with_itself": 1, "bond_lengths_ang": {"C": [1.87, 1.87, 1.88], "surface Si": [2.35]}, "height_over_the_clean_face's_outermost_heavy_atom_ang": 1.9, "binding_energy_eV": {"r²SCAN": 104.82, "HSE06": 104.83, "PBEsol": 104.82}, "shifts": [{"from": "the substrate's own line", "eV": {"r²SCAN": 0.58, "HSE06": 0.54, "PBEsol": 0.48}, "initial-state_part_in_r²SCAN_eV": -0.5, "final-state_part_in_r²SCAN_eV": 1.08}, {"from": "free SiMe3Cl's Si bonded to 3 C and Cl", "eV": {"r²SCAN": -2.09, "HSE06": -2.12, "PBEsol": -2.07}, "initial-state_part_in_r²SCAN_eV": -0.07, "final-state_part_in_r²SCAN_eV": -2.02}], "in_r²SCAN": {"bader_charge_without_and_with_the_hole_e": [2.4, 0.99], "species'_gain_of_bader_electrons_with_the_hole": 1.06, "correction_for_the_hole's_images_already_included_eV": 2.81}}, {"line": "Cl 2p3/2", "atom": "Cl2", "which_is": "Cl, bonded to Si of the surface", "atoms_like_it_with_itself": 1, "bond_lengths_ang": {"surface Si": [2.09]}, "height_over_the_clean_face's_outermost_heavy_atom_ang": 1.6, "binding_energy_eV": {"r²SCAN": 204.06, "HSE06": 203.99, "PBEsol": 204.0}, "shifts": [{"from": "free SiMe3Cl's Cl bonded to Si", "eV": {"r²SCAN": -1.27, "HSE06": -1.31, "PBEsol": -1.33}, "initial-state_part_in_r²SCAN_eV": 0.88, "final-state_part_in_r²SCAN_eV": -2.15}], "in_r²SCAN": {"bader_charge_without_and_with_the_hole_e": [-0.77, -0.04], "species'_gain_of_bader_electrons_with_the_hole": 0.18, "correction_for_the_hole's_images_already_included_eV": 2.64}}, {"line": "C 1s", "atom": "C3", "which_is": "C in C3H9Si, bonded to 3 H and Si", "atoms_like_it_with_itself": 3, "bond_lengths_ang": {"H": [1.09, 1.09, 1.09], "Si": [1.87]}, "height_over_the_clean_face's_outermost_heavy_atom_ang": 2.8, "binding_energy_eV": {"r²SCAN": 289.0, "HSE06": 289.0, "PBEsol": 289.0}, "shifts": [{"from": "free SiMe3Cl's C bonded to 3 H and Si", "eV": {"r²SCAN": -1.14, "HSE06": -1.16, "PBEsol": -1.2}, "initial-state_part_in_r²SCAN_eV": 0.43, "final-state_part_in_r²SCAN_eV": -1.57}], "in_r²SCAN": {"bader_charge_without_and_with_the_hole_e": [-0.75, -1.4], "species'_gain_of_bader_electrons_with_the_hole": 0.58, "range_of_the_like_atoms'_initial-state_shifts_from_this_one_eV": [0.0, 0.14], "correction_for_the_hole's_images_already_included_eV": 3.0}}, {"line": "Si 2p3/2", "atom": "Si4", "which_is": "surface Si bonded to 3 Si, and to Si of the species", "atoms_like_it_with_itself": 1, "bond_lengths_ang": {"Si": [2.36, 2.36, 2.41], "species Si": [2.35]}, "height_over_the_clean_face's_outermost_heavy_atom_ang": -0.2, "binding_energy_eV": {"r²SCAN": 104.18, "HSE06": 104.25, "PBEsol": 104.28}, "shifts": [{"from": "the substrate's own line", "eV": {"r²SCAN": -0.07, "HSE06": -0.04, "PBEsol": -0.06}, "initial-state_part_in_r²SCAN_eV": -0.16, "final-state_part_in_r²SCAN_eV": 0.09}], "in_r²SCAN": {"bader_charge_without_and_with_the_hole_e": [-0.12, -1.45], "correction_for_the_hole's_images_already_included_eV": 2.45}}, {"line": "Si 2p3/2", "atom": "Si5", "which_is": "surface Si bonded to 3 Si, and to Cl of the species", "atoms_like_it_with_itself": 1, "bond_lengths_ang": {"Si": [2.36, 2.36, 2.41], "species Cl": [2.09]}, "height_over_the_clean_face's_outermost_heavy_atom_ang": -0.3, "binding_energy_eV": {"r²SCAN": 105.06, "HSE06": 105.12, "PBEsol": 105.08}, "shifts": [{"from": "the substrate's own line", "eV": {"r²SCAN": 0.81, "HSE06": 0.82, "PBEsol": 0.74}, "initial-state_part_in_r²SCAN_eV": 0.61, "final-state_part_in_r²SCAN_eV": 0.2}], "in_r²SCAN": {"bader_charge_without_and_with_the_hole_e": [0.52, -0.53], "correction_for_the_hole's_images_already_included_eV": 2.43}}], "agreement_of_the_functionals": {"shifts_whose_sign_they_agree_on": 5, "shifts_whose_sign_they_disagree_on": 0, "other_shifts_within_0.1_eV_of_zero_in_one_or_more": 1, "their_mean_span": "0.06 eV, or 6% of the shifts' mean size"}, "clean_face's_top_atoms'_binding_energies_in_r²SCAN_eV": ["Si bonded to 3 Si, 0.0 Å deep: 103.74", "Si bonded to 4 Si, 1.5 Å deep: 104.27", "Si bonded to 3 Si, 0.7 Å deep: 104.46"], "structure": {"about": "In Å, with z along the outward normal. The atoms with lines are numbered, and the rest of the species and the slab's nearest atoms follow.", "cell_ang": [[10.872, 0.0, 0.0], [0.0, 10.872, 0.0], [0.0, 0.0, 24.0]], "atoms": ["Si1 0.00 0.00 0.00", "Cl2 2.90 -2.90 -0.32", "C3 1.50 0.70 0.88", "Si4 0.65 -0.65 -2.17", "Si5 2.36 -2.35 -2.26", "C -1.33 1.31 -0.18", "H -1.67 1.65 0.81", "H -0.95 2.19 -0.72", "H -2.20 0.92 -0.71", "H 1.23 0.99 1.90", "H 2.31 -0.03 0.93", "H 1.87 1.59 0.37", "C -0.68 -1.50 0.88", "H 0.07 -2.30 0.94", "H -0.98 -1.24 1.90", "H -1.56 -1.90 0.37", "Si -1.13 -1.52 -3.45", "Si 1.52 1.13 -3.45", "Si 1.35 -4.16 -3.41", "Si 4.16 -1.35 -3.41", "Si -3.29 -7.58 -2.66", "Si -4.11 -9.63 -3.40", "Si -1.24 -6.76 -3.40", "Si -1.89 -3.58 -2.67", "Si 3.59 1.89 -2.67", "Si 0.15 -2.85 -4.94", "Si 2.85 -0.15 -4.94"]}, "run_times": ["the ground state of a slab in VASP, in PBEsol and then r²SCAN, with its answer to a field (86 atoms): 1,031 s on 16 vCPUs (AMD EPYC).", "the ground state of a slab in VASP, in PBEsol and then r²SCAN and then HSE06 (86 atoms): 729 s on 16 vCPUs (AMD EPYC).", "a core hole of a slab in VASP, in PBEsol and then r²SCAN, 5 runs (86 atoms): 204 to 296 s each on 16 vCPUs (AMD EPYC, Intel Xeon).", "a core hole of a slab in VASP, in PBEsol and then r²SCAN and then HSE06, 5 runs (86 atoms): 238 to 400 s each on 16 vCPUs (AMD EPYC, Intel Xeon)."]}